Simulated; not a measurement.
{"formula": "SnSb6Te10", "space_group": "R-3m", "property": "refractive index and optical absorption", "method": {"name": "r²SCAN+rVV10 by independent particles, moved to HSE06's gap, without excitons, local fields, phonons or spin–orbit coupling", "program": "dft", "known_error": "In our test on PbTe, whose gap spin–orbit coupling nearly closes, this method falsely made it a solar cell of 28% efficiency."}, "notes": ["Local fields would lower the index and the absorption most for light polarised perpendicular to its layers. In our tests on four layered semiconductors, that index less the one within the layers was 0.2 to 0.6 too high, so a large birefringence may be half the real one, and a small one many times too small or of the wrong sign. If p, d or f levels of Sb and Te form a band edge, spin–orbit coupling mixes them, which can brighten a weak or forbidden transition, though not one that parity forbids, and can shrink the spread between polarisations.", "Coordinates of k are in the reciprocal axes of the conventional cell.", "The remaining notes are on the crystal's structure and ground state.", "The ground state's band edges weren't searched for again with spin–orbit coupling, so its gap with that may be too wide. The ground state's two gaps alone don't show whether spin–orbit coupling has inverted the bands.", "Without spin–orbit coupling, a narrow gap in r²SCAN+rVV10 of a compound of Sb, Te, Hg or Tl can be too wide as well as too narrow.", "With spin–orbit coupling a gap in r²SCAN+rVV10 is usually too narrow, unless the bands are inverted, so it needn't be nearer the real one than the gap without."], "caution": "Some of these results are doubtful; see the notes after them.", "structure": {"cell": {"a": 4.307, "c": 103.674}, "sites": [["Sn", "3a", 0, 0, 0], ["Sb", "6c", 0, 0, 0.2351], ["Sb", "6c", 0, 0, 0.2959], ["Sb", "6c", 0, 0, 0.4696], ["Te", "6c", 0, 0, 0.0536], ["Te", "6c", 0, 0, 0.1172], ["Te", "6c", 0, 0, 0.1808], ["Te", "6c", 0, 0, 0.3516], ["Te", "6c", 0, 0, 0.4153]], "relaxed_in": "r²SCAN+rVV10", "starting_structure": "a guess, made by putting other elements into another crystal's structure, and relaxing or resizing it with learned potentials"}, "values": {"refractive_index_at_long_wavelengths": 6.4, "electronic_permittivity": 40.9, "refractive_index_at_589_nm": 4.74, "refractive_index_at_589_nm_by_polarisation": {"across c": 4.44, "along c": 5.3}, "birefringence_at_long_wavelengths": 0.548, "birefringence_at_589_nm": 0.861, "abbe_number": null, "onset_of_direct_absorption_at_1_per_μm_eV": 0.54, "onset_above_band_gap_eV": 0.14, "onset_of_direct_absorption_at_10_per_μm_eV": 0.9, "direct_absorption_at_589_nm_per_μm": 120, "efficiency_of_an_ideal_solar_cell_0.5_μm_thick_by_direct_absorption_percent": 9.3}, "ground_state": {"method": "r²SCAN+rVV10", "program": "dft", "energy_above_hull_meV_per_atom": 0, "magnetic_order": "none"}, "notes_on_the_results": {"notes": ["Spin–orbit coupling takes much of HSE06's gap, so this spectrum, which lacks it, may be far from the real one.", "Every transition is moved up by 0.12 eV, which makes the least direct gap 0.40 eV, as in HSE06. That is also its band gap.", "The transition across r²SCAN+rVV10's least direct gap, at the zone-boundary point k = (0, 0, 1.5), is weak: its Kane energy 2|p|²/m is 0.56 eV, as a mean over polarisations (0.00 across c and 1.7 along c). The first transition at that point whose mean Kane energy is 1 eV or more lies 0.10 eV higher.", "Some polarisation reaches 1 per μm at 0.53 eV, and at 0.62 eV all of them do, a spread of 0.09 eV. By axis, it is first reached at 0.53 eV across c and 0.62 eV along c.", "Up to 7 eV, the mean ε₂, smoothed by 0.1 eV, has a peak of 63 at 1.8 eV.", "Light of 589 nm lies above the direct gap, so the index there is the real part of a complex one, which we haven't tested and which can change fast with the wavelength. The mean index doesn't rise from 656 nm to 486, where it is 5.99 and 3.30, so it has no Abbe number.", "Sunlight (AM1.5G) offers 67.0 mA/cm² above the band gap of 0.40 eV, of which a film 500 nm thick on a mirror, with no reflection at its front, absorbs 65.2. With only the radiative loss of a perfect absorber with that gap, a film's efficiency would be 9.3%.", "Spin–orbit coupling, which is left out, leaves little or no band gap, and may move the onsets too. A solar cell's efficiency could be far from this one.", "The onsets share the error of HSE06's gap. In our tests on 27 semiconductors to which it gave under 1 eV, HSE06 missed the measured gap by 0.2 eV on average."]}, "run_times": {"this_property": ["HSE06 single point with band energies, 3 runs (17 atoms, 49 k-points): from 52 s to 72 s (both of those: bands at 3 k-points) on 32 vCPUs (AMD EPYC), summing to 3.2 min.", "r²SCAN+rVV10 single point with independent-particle optics (17 atoms, 64 k-points, 228 bands, k·p interpolation between the k-points): 2.1 min on 4 vCPUs (AMD EPYC).", "r²SCAN+rVV10 single point with independent-particle optics (17 atoms, 64 k-points, 1 k-point for the optics, 23 empty bands): 82 s on 4 vCPUs (AMD EPYC).", "Together these used 2.0 vCPU-hours."]}}